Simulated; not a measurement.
{"material": "amorphous SiO₂/largely crystalline HfO₂ with an oxide layer of 50% Ag and 50% Tl", "family": "dipole layers between amorphous silica and largely crystalline hafnia", "design": {"dopant": "Ag", "codopant": "Tl", "share": 50}, "added_cations_1e14_per_cm2": {"Ag": 3.63, "Tl": 3.63}, "method": "Learned potentials made this structure. NEP89 quenched the two films, and PET-MAD relaxed them, and then, with every mass set to 25 u, melted the middle of the stack at 5000 K, held it at 3200 K for 4.5 ps, cooled it to 1400 K in 9 ps and then to 100 K, and relaxed it. r²SCAN at 500 eV (PAW, Γ point, dipole correction) then relaxed it for up to 12 steps, towards 0.12 eV/Å. Atoms tagged 0 stayed where the potentials put them, and those tagged 2 moved as one body. The undoped stacks' and crystalline oxides' values were calculated beforehand in the DFT code, with the same PAW files. A threshold shift is the vacuum step of a blank, which is the same stack with a layer of HfO₂, less this stack's.", "check_against_measurements": "This method missed its check: for six elements, differences between mean shifts were 0.32 V off, where 0.25 was allowed and predicting no change gives 0.44. That supports a large change's direction, and not its size. The other quantities are unchecked. No measured shift was compared for Ag. No measured shift was compared for Tl.", "limits": "There is no silicon channel, gate metal or fixed charge, and the layer was put at the interface by hand. The potentials have no explicit long-range electrostatics. PET-MAD's energies favour large dipoles more than r²SCAN's do, so it probably exaggerates differences between layers. The slab's free faces can set its gap. The melt's height is fixed by an assumed volume for each oxide, which the added thickness mostly repeats.", "note": "This is one small glass. Its step scatters from glass to glass by 0.6 to 1.2 V, depending on the layer, so only the mean of many is a prediction. A state's shares are as the DFT code divides it among the atoms, and another division would give other shares.", "zero_of_the_shifts": "The blank only adds HfO₂ to HfO₂, which should shift nothing, yet its vacuum step lies 0.26 ± 0.05 V from that of the stack with no layer, for an unknown cause. So the zero of these shifts is unsure by about that much, and those from the blank were mostly more negative than the measured ones.", "threshold_shift_of_all_cells_V": {"mean": -0.949, "standard_error": 0.081, "cells": 123, "mean_from_the_stack_with_no_layer": -0.672}, "r2SCAN": {"vacuum_step_hafnia_less_silica_eV": 0.778, "slab_gap_eV": 2.13, "highest_filled_state_shares": {"O": 0.37, "Si": 0.01, "Hf": 0.04, "Tl": 0.1, "Ag": 0.48}, "lowest_empty_state_shares": {"O": 0.47, "Si": 0.09, "Hf": 0.02, "Tl": 0.07, "Ag": 0.35}, "threshold_shift_V": -2.067, "largest_force_left_eV_per_angstrom": 0.119, "dopants": {"Ag": {"effective_coordination_number": 2.56, "oxygen_bond_angstrom": 2.219, "share_of_its_oxygens_on_Si": 0.4, "share_of_its_oxygens_on_Hf": 0.7}, "Tl": {"effective_coordination_number": 3.03, "oxygen_bond_angstrom": 2.513, "share_of_its_oxygens_on_Si": 0.09, "share_of_its_oxygens_on_Hf": 0.91}}, "Si_O_Si_bridges": 47, "oxygens_on_one_Si": 2, "O_O_bonds": 0}, "structure_from_the_learned_potentials": {"cell_angstrom": [10.5, 10.5, 29.0], "elements": "O O O Si O Si Si Si Si O O O Si O O Si O O Si O Si O O Si O Si O Si O Si O O O O O Si O O Si O Si O O O O O O Si O O O O O O O Si O Si Si Si Si O Si O O O O O Si O O O O Hf O Hf Hf O O O O O O O O O Hf Hf O O O Hf O Hf O O O O Hf O Hf O O O Hf O Hf Hf O O O O Hf Hf Hf O Hf Hf O Hf O O O Hf Hf Hf O O O Hf O Hf O O O O O O O O Hf O O O O Tl Tl Ag Ag Tl O Tl Ag O O Ag", "tags": "101001111001011111000011000010001111110101010010000100011110101101010100221221221222211121211122222122112111212212211112111122121221112121111222111111111111", "positions_angstrom": [[2.722, 5.236, 10.371], [8.64, 5.703, 7.68], [2.118, 9.8, 9.327], [5.654, 4.928, 6.87], [6.681, 10.021, 8.979], [6.434, 1.118, 9.169], [0.262, 4.329, 11.868], [2.327, 6.331, 11.507], [1.529, 4.765, 9.345], [6.353, 4.644, 8.316], [8.553, 8.902, 7.561], [1.122, 3.044, 12.344], [1.719, 0.686, 8.661], [7.451, 0.678, 12.015], [7.031, 5.819, 11.734], [8.666, 0.782, 10.895], [5.465, 1.485, 10.414], [2.23, 0.74, 12.261], [2.967, 1.622, 6.092], [2.766, 3.223, 5.78], [8.082, 9.222, 9.059], [2.188, 3.916, 8.149], [7.788, 7.89, 10.074], [1.117, 1.626, 11.525], [8.873, 7.211, 5.532], [7.969, 4.474, 8.526], [9.904, 9.843, 5.52], [2.728, 4.519, 6.734], [9.222, 4.368, 12.403], [0.227, 0.651, 6.062], [0.451, 7.987, 6.902], [4.494, 1.259, 5.598], [6.78, 3.204, 12.072], [9.144, 9.978, 10.041], [8.249, 4.34, 10.068], [2.716, 8.347, 9.522], [1.439, 1.671, 9.929], [6.008, 8.139, 12.064], [8.563, 2.838, 6.139], [3.157, 0.626, 14.762], [8.208, 5.837, 6.109], [7.906, 1.656, 9.725], [2.876, 1.287, 7.686], [4.91, 1.376, 12.894], [8.455, 3.114, 7.752], [5.592, 3.574, 6.004], [1.082, 5.675, 12.344], [9.53, 8.482, 6.348], [0.432, 0.506, 7.677], [6.58, 5.996, 6.062], [1.726, 0.815, 5.399], [1.747, 7.654, 10.696], [4.114, 5.325, 6.996], [0.811, 6.047, 8.688], [7.326, 1.817, 5.723], [7.39, 7.42, 11.612], [3.901, 9.428, 12.786], [3.546, 0.464, 13.255], [4.429, 8.232, 11.869], [1.43, 6.865, 7.436], [6.13, 1.698, 11.894], [1.761, 5.754, 6.285], [7.769, 4.403, 11.596], [0.336, 4.167, 10.25], [8.563, 4.352, 5.453], [3.607, 6.863, 12.338], [5.712, 1.647, 7.837], [4.156, 8.396, 10.257], [5.797, 2.002, 6.266], [8.445, 7.649, 12.826], [2.737, 7.598, 8.066], [9.898, 2.016, 5.758], [8.206, 3.134, 21.787], [9.68, 10.133, 23.172], [6.485, 1.372, 19.772], [9.681, 3.133, 23.172], [1.842, 8.383, 22.069], [6.895, 8.39, 19.874], [0.476, 4.881, 23.539], [2.955, 6.633, 21.784], [4.395, 4.965, 19.66], [5.676, 6.635, 21.59], [8.534, 1.384, 23.6], [3.283, 4.883, 23.598], [8.204, 6.636, 21.788], [4.18, 6.808, 17.832], [5.686, 3.316, 19.399], [0.314, 10.148, 19.356], [0.475, 8.384, 23.542], [4.334, 8.311, 19.913], [5.675, 10.134, 21.591], [5.524, 9.968, 19.46], [4.227, 3.055, 18.105], [0.241, 6.592, 19.406], [0.429, 3.132, 21.584], [5.724, 1.383, 23.547], [2.958, 3.134, 21.784], [8.535, 8.386, 23.601], [4.429, 3.132, 23.174], [8.36, 5.307, 15.775], [7.093, 1.385, 22.076], [3.282, 1.384, 23.597], [1.626, 8.421, 19.986], [1.443, 9.699, 17.777], [7.094, 4.884, 22.074], [9.337, 10.103, 17.882], [5.488, 6.66, 19.457], [8.229, 8.392, 18.151], [0.426, 10.132, 21.585], [4.086, 10.082, 18.129], [0.427, 6.634, 21.585], [8.536, 4.886, 23.599], [8.137, 5.124, 17.951], [7.091, 8.385, 22.077], [1.845, 4.882, 22.069], [1.508, 1.331, 19.962], [2.911, 8.404, 18.418], [8.81, 7.036, 14.837], [9.644, 4.73, 19.245], [4.426, 10.133, 23.175], [9.435, 6.75, 17.768], [0.173, 7.496, 14.674], [1.639, 4.88, 19.964], [2.954, 4.844, 18.148], [1.843, 1.384, 22.068], [9.68, 6.634, 23.172], [6.929, 4.978, 19.863], [5.724, 4.883, 23.544], [6.858, 6.676, 17.911], [4.427, 6.632, 23.174], [5.679, 3.133, 21.59], [7.994, 1.224, 17.956], [3.123, 4.912, 16.093], [9.637, 8.372, 19.666], [3.282, 8.383, 23.596], [6.808, 10.032, 17.882], [0.475, 1.384, 23.54], [7.202, 3.241, 17.951], [1.694, 6.646, 18.051], [9.55, 1.697, 19.15], [0.487, 3.082, 19.471], [2.954, 10.134, 21.785], [8.204, 10.134, 21.788], [5.723, 8.383, 23.549], [8.119, 8.394, 15.973], [0.262, 10.175, 15.65], [1.562, 3.069, 15.443], [3.634, 1.403, 16.774], [0.277, 8.428, 12.577], [5.022, 6.278, 15.55], [10.028, 1.207, 11.653], [6.461, 10.192, 15.222], [1.631, 6.243, 15.454], [1.454, 3.46, 17.802], [8.194, 1.301, 16.009], [8.557, 3.238, 15.416]]}, "structure_after_r2SCAN": {"cell_angstrom": [10.5, 10.5, 29.0], "elements": "O O O Si O Si Si Si Si O O O Si O O Si O O Si O Si O O Si O Si O Si O Si O O O O O Si O O Si O Si O O O O O O Si O O O O O O O Si O Si Si Si Si O Si O O O O O Si O O O O Hf O Hf Hf O O O O O O O O O Hf Hf O O O Hf O Hf O O O O Hf O Hf O O O Hf O Hf Hf O O O O Hf Hf Hf O Hf Hf O Hf O O O Hf Hf Hf O O O Hf O Hf O O O O O O O O Hf O O O O Tl Tl Ag Ag Tl O Tl Ag O O Ag", "tags": "101001111001011111000011000010001111110101010010000100011110101101010100221221221222211121211122222122112111212212211112111122121221112121111222111111111111", "positions_angstrom": [[2.755, 5.266, 10.346], [8.64, 5.703, 7.68], [2.125, 9.799, 9.304], [5.654, 4.928, 6.87], [6.681, 10.021, 8.979], [6.453, 1.122, 9.161], [0.327, 4.341, 11.863], [2.379, 6.364, 11.499], [1.552, 4.78, 9.35], [6.353, 4.644, 8.316], [8.553, 8.902, 7.561], [1.182, 3.041, 12.301], [1.719, 0.686, 8.661], [7.457, 0.743, 11.97], [7.158, 5.887, 11.77], [8.678, 0.807, 10.866], [5.493, 1.553, 10.378], [2.234, 0.696, 12.222], [2.967, 1.622, 6.092], [2.766, 3.223, 5.78], [8.082, 9.222, 9.059], [2.188, 3.916, 8.149], [7.825, 7.875, 10.011], [1.14, 1.628, 11.506], [8.873, 7.211, 5.532], [7.969, 4.474, 8.526], [9.904, 9.843, 5.52], [2.728, 4.519, 6.734], [9.285, 4.344, 12.373], [0.227, 0.651, 6.062], [0.451, 7.987, 6.902], [4.494, 1.259, 5.598], [6.798, 3.271, 12.046], [9.147, 9.997, 10.02], [8.262, 4.36, 10.061], [2.754, 8.358, 9.514], [1.453, 1.679, 9.91], [6.105, 8.193, 11.987], [8.563, 2.838, 6.139], [3.265, 0.671, 14.71], [8.208, 5.837, 6.109], [7.932, 1.662, 9.674], [2.876, 1.287, 7.686], [4.89, 1.475, 12.81], [8.455, 3.114, 7.752], [5.592, 3.574, 6.004], [1.146, 5.682, 12.326], [9.53, 8.482, 6.348], [0.432, 0.506, 7.677], [6.58, 5.996, 6.062], [1.726, 0.815, 5.399], [1.803, 7.674, 10.681], [4.114, 5.325, 6.996], [0.811, 6.047, 8.688], [7.326, 1.817, 5.723], [7.51, 7.481, 11.593], [3.988, 9.471, 12.711], [3.604, 0.49, 13.2], [4.526, 8.269, 11.807], [1.43, 6.865, 7.436], [6.147, 1.774, 11.862], [1.761, 5.754, 6.285], [7.825, 4.448, 11.604], [0.366, 4.171, 10.245], [8.563, 4.352, 5.453], [3.71, 6.89, 12.256], [5.712, 1.647, 7.837], [4.213, 8.444, 10.198], [5.797, 2.002, 6.266], [8.64, 7.813, 12.687], [2.737, 7.598, 8.066], [9.898, 2.016, 5.758], [8.651, 3.701, 21.398], [10.124, 10.7, 22.782], [6.928, 1.924, 19.375], [10.126, 3.7, 22.783], [2.287, 8.95, 21.679], [7.326, 8.942, 19.501], [0.92, 5.448, 23.15], [3.4, 7.2, 21.395], [4.847, 5.525, 19.271], [6.121, 7.202, 21.201], [8.979, 1.951, 23.211], [3.728, 5.45, 23.209], [8.649, 7.203, 21.399], [4.635, 7.386, 17.451], [6.116, 3.861, 19.02], [0.761, 10.712, 18.981], [0.92, 8.951, 23.153], [4.761, 8.866, 19.535], [6.12, 10.7, 21.202], [5.948, 10.518, 19.096], [4.636, 3.577, 17.752], [0.697, 7.151, 19.012], [0.874, 3.699, 21.195], [6.168, 1.95, 23.158], [3.402, 3.7, 21.394], [8.98, 8.952, 23.211], [4.874, 3.699, 22.785], [8.793, 5.706, 15.514], [7.538, 1.951, 21.686], [3.727, 1.951, 23.208], [2.065, 8.995, 19.586], [1.859, 10.255, 17.385], [7.539, 5.451, 21.685], [9.752, 10.671, 17.552], [5.93, 7.226, 19.084], [8.664, 8.937, 17.805], [0.871, 10.699, 21.196], [4.523, 10.634, 17.759], [0.872, 7.201, 21.196], [8.981, 5.453, 23.21], [8.575, 5.644, 17.65], [7.536, 8.952, 21.688], [2.289, 5.448, 21.679], [1.952, 1.894, 19.56], [3.353, 8.966, 18.029], [9.237, 7.458, 14.678], [10.103, 5.306, 18.903], [4.871, 10.7, 22.786], [9.876, 7.294, 17.35], [0.584, 7.908, 14.36], [2.101, 5.452, 19.568], [3.412, 5.404, 17.79], [2.288, 1.951, 21.679], [10.125, 7.201, 22.782], [7.367, 5.529, 19.487], [6.169, 5.45, 23.155], [7.306, 7.216, 17.545], [4.872, 7.199, 22.785], [6.124, 3.699, 21.201], [8.397, 1.774, 17.59], [3.67, 5.464, 15.742], [10.083, 8.906, 19.282], [3.727, 8.95, 23.207], [7.231, 10.556, 17.526], [0.92, 1.951, 23.15], [7.615, 3.792, 17.578], [2.142, 7.205, 17.65], [9.987, 2.317, 18.708], [0.933, 3.645, 19.089], [3.399, 10.7, 21.395], [8.648, 10.701, 21.398], [6.168, 8.95, 23.16], [8.542, 8.944, 15.643], [0.599, 10.649, 15.323], [2.123, 3.682, 15.097], [3.912, 1.92, 16.469], [0.607, 9.124, 12.542], [5.555, 6.813, 15.248], [10.048, 1.218, 11.618], [6.745, 10.57, 15.042], [2.169, 6.808, 15.119], [1.881, 4.054, 17.406], [8.478, 1.756, 15.638], [9.019, 3.655, 15.073]]}, "run_times": ["melt and quench of 2 cells with the learned potential PET-MAD, 64 runs (156 atoms): 1,989 to 6,281 s each on 4 vCPUs (AMD EPYC, Intel Xeon).", "r²SCAN relaxation, 124 runs (156 atoms): 122 to 889 s each on 16 vCPUs (AMD EPYC, Intel Xeon).", "HSE06 single point, 4 runs (156 atoms): 450 to 810 s each on 16 vCPUs (AMD EPYC, Intel Xeon)."]}